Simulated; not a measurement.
{"formula": "Ag3BiO3", "space_group": "I4_1", "property": "point defect", "of": {"defect": "N on O's site", "site": ["O", "8b", 0.0376, 0.9075, 0.6637]}, "method": {"name": "HSE06 supercell at one k-point, with the atoms held where r²SCAN left them after a search in PBEsol, and corrected for its size", "program": "VASP 6.6.1, with our DFT code for the band gap and the permittivities, and pydefect 0.10.1 for the correction"}, "notes": ["Each charge's spin was chosen at a k-point that splits degenerate levels, and in PBEsol unless another came close there, so a higher one may be the true one. Only the nearest neighbours are listed, so longer bonds may be left out.", "In such a compound of Bi, HSE06's gap may be too wide as well as too narrow, and the levels' depths err with it.", "The remaining notes are on the crystal's structure and ground state.", "r²SCAN puts Cu's and Ag's filled d levels too high, so such a compound's gap is typically 0.8 to 1.5 eV too narrow, and can close."], "caution": "Some of these results are doubtful; see the notes after them.", "structure": {"cell": {"a": 14.276, "c": 8.783}, "sites": [["Ag", "8b", 0.0001, 0.2295, 0], ["Ag", "8b", 0.0263, 0.5886, 0.1168], ["Ag", "8b", 0.054, 0.4095, 0.7849], ["Ag", "8b", 0.0595, 0.9169, 0.2253], ["Ag", "8b", 0.1449, 0.1965, 0.7666], ["Ag", "8b", 0.1492, 0.7158, 0.2464], ["Bi", "8b", 0.0986, 0.7783, 0.6299], ["Bi", "8b", 0.0994, 0.2716, 0.3777], ["O", "8b", 0.0376, 0.9075, 0.6637], ["O", "8b", 0.0354, 0.3994, 0.3377], ["O", "8b", 0.0443, 0.2822, 0.6525], ["O", "8b", 0.0429, 0.7945, 0.3617], ["O", "8b", 0.1254, 0.245, 0.1317], ["O", "8b", 0.1277, 0.7558, 0.8762]], "relaxed_in": "r²SCAN", "starting_structure": "a measured one from the Crystallography Open Database"}, "values": {"host_band_gap_eV": 2.62, "stable_charges": [0, -1], "further_charges_may_be_stable": true, "transition_levels": [{"charges": "0/-1", "above_valence_band_eV": 0.94, "below_conduction_band_eV": 1.68}]}, "ground_state": {"method": "r²SCAN", "program": "our DFT code", "energy_above_hull_meV_per_atom": 3, "magnetic_order": "none"}, "notes_on_the_results": {"notes": ["Charges from +1 to −1 were calculated, in a supercell of 112 atoms whose images lie 11.0 Å apart. There, at one mean-value k-point, away from Γ, VASP relaxed 13 defect structures with PBEsol, and then, with r²SCAN, the best at each charge that the defect held. A relaxation stops, often at its first step in the second functional, once it is predicted to gain under 4 meV more in the first or 8 meV in the second, and that gain is counted. One that runs out of steps may have up to 50 meV left. The size correction (after Kumagai and Oba) uses a static permittivity of 15.0 to 17.0 by axis. Of three sites it is on the one that is lowest at a charge of −1, by 0.03 and 0.03 eV in PBEsol. Its other charges were started only there, and on another site its levels may differ. Of the six sites that O has, only three were calculated.", "VASP then ran HSE06 on four of the defect's structures and on the perfect cell, with the atoms held. Those are the states that were stable in r²SCAN or might become so, and the hybrid hasn't tested any other charge. The valence-band top is the perfect cell's highest level, moved by r²SCAN's step from its k-point to the true top, and the gap of 2.6 eV is HSE06's by our DFT code. These values leave out spin–orbit coupling, which narrows the ground state's gap by 0.08 eV.", "A charge of +1 isn't counted, since its last carriers may belong to the host, and stay near the defect only in so small a cell. But it may be a real state of the defect.", "As the Fermi level rises through the gap, the defect's charge seems to go from +1 to 0, then −1. (+1/0) isn't settled, and came out 0.14 eV above the valence-band top and 2.48 eV below the conduction-band bottom. (0/−1) lies 0.94 eV above the valence-band top and 1.68 eV below the conduction-band bottom.", "Counting from the valence-band top, the study from r²SCAN's energies, in the same gap, has (0/−1) at 1.10 eV.", "At a charge of −1, it has 3 Ag at 2.10 to 2.16 Å and 1 Bi at 2.12 Å, where O had 1 Bi at 2.06 Å and 3 Ag at 2.15 to 2.50 Å. At a charge of 0, with one unpaired electron and 60% of the atoms' spin on one N, it has 3 Ag at 2.10 to 2.31 Å and 1 Bi at 2.16 Å, where O had 1 Bi at 2.06 Å and 3 Ag at 2.15 to 2.50 Å. At a charge of +1, with two unpaired electrons and 36% of the atoms' spin on one N, it has 3 Ag at 2.08 to 2.30 Å and 1 Bi at 2.18 Å, where O had 1 Bi at 2.06 Å and 3 Ag at 2.15 to 2.50 Å."], "on_the_method": {"known_error": "Only two deep acceptors' levels were checked, which were 0.06 and 0.13 eV deeper than measured."}}, "run_times": {"this_property": ["Our DFT code, HSE06 single point with band energies (56 atoms, 2×2×2 k-mesh, bands at 2 k-points): 8.8 min on 32 vCPUs (Intel Xeon).", "Our DFT code, r²SCAN single point with band energies (56 atoms, 24 k-points, bands at 4 k-points): 39 s on 16 vCPUs (Intel Xeon).", "Our DFT code, r²SCAN DFPT Γ-point phonons, permittivity and Born charges with their ground state (56 atoms, 3×3×3 k-mesh, further k-points of its own for the field's response): 21 min on 16 vCPUs (Intel Xeon).", "pydefect, finite-size charge corrections, 20 runs: 2 to 5 s each on 4 vCPUs, summing to 57 s.", "Its runs, timed or not, include those on the perfect crystal, and the semilocal search for the defect's structures."]}}